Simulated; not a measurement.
{"formula": "Y2Au2In", "space_group": "P4/mbm", "property": "electron–phonon coupling and superconductivity", "method": {"name": "An attempt at harmonic phonons and their coupling to the electrons by linear response in PBEsol, with spin–orbit coupling, and then at the isotropic Eliashberg equations, with an assumed μ* of 0.13, the conventional value (arXiv:cond-mat/9604124), which we take at the phonons' root mean square energy", "program": "dft"}, "notes": ["The second relaxation has no spin–orbit coupling.", "It's in PBEsol since we don't run r²SCAN's linear response with spin–orbit coupling."], "caution": "Some of these results are doubtful; see the notes after them.", "structure": {"cell": {"a": 7.92, "c": 3.731}, "sites": [["Y", "4g", 0.1696, 0.6696, 0], ["Au", "4h", 0.3717, 0.8717, 0.5], ["In", "2b", 0, 0, 0.5]], "relaxed_in": "r²SCAN", "starting_structure": "a calculated one from the Materials Project"}, "values": {"electron_phonon_coupling_lambda": null, "superconducting_temperature_K": null}, "ground_state": {"method": "r²SCAN", "program": "dft", "energy_above_hull_meV_per_atom": 0, "magnetic_order": "none"}, "notes_on_the_results": {"notes": ["No value is given. In PBEsol it has an imaginary harmonic phonon, of 2.3i meV at q = (0, 0, 0.5) in the reciprocal axes of the cell that is given. The crystal may distort, or be held by its atoms' own motion, or the functional may be wrong. A mode this small can also come from too few k-points. In that phonon, Au has 67% of the atoms' mean square displacement and Y 33%. That displacement is 67% along c and 33% in the plane of a and b. Of the mean square motion between Au and its nearest neighbours (Y, In and Au), 1% is along the bonds and the rest across them. There were 2 runs, in which the phonons' mesh, the k-points and the Fermi surface's mesh stood for supercells of the following widths. At 11, 33 and 89 Å, some phonons came out imaginary between the calculated wavevectors, and λ was 0.49. At 13, 27 and 107 Å, a calculated phonon was imaginary, at 2.3i meV. The last run that gave numbers is the one at 11, 33 and 89 Å.", "The run's numbers follow all the same. They may be far off.", "The DFT code relaxed the crystal again in PBEsol, where its volume is 2.9% smaller. Linear response gave its harmonic phonons and their coupling to the electrons, with spin–orbit coupling, on a mesh that stands for a supercell 11 Å wide. The electrons' smearing of 0.4 eV, with which the phonons were calculated, can hide a weak charge-density wave. For the sums over the Fermi surface, the phonons and their coupling were interpolated onto a much denser mesh.", "Coupling: λ = 0.49, with 0.75 states per eV per atom at PBEsol's Fermi level. The density of states is averaged over much less than 0.1 eV, and a mean over that range differs from it. The phonons that couple have a logarithmic mean of 9.8 meV and a root mean square of 12.2 meV, so λ⟨ω²⟩ = 73 meV². That product goes inversely as the mass of the atoms that move, so it weighs light atoms most, and compares the strength of scattering only between crystals of like masses. The highest phonon is 22.3 meV.", "Phonons under 10.0 meV give half of λ. By wavevector, the 44% of the zone that couples most strongly gives half. The three lowest of the 30 branches give 20%. By the atoms that move, Y gives 0.17, Au gives 0.20 and In gives 0.12.", "Transition: the isotropic Eliashberg equations give 0.65 K with an assumed repulsion of μ* = 0.13 at the phonons' root mean square energy, 1.1 K with 0.10 and 0.32 K with 0.16. McMillan's formula gives 0.75 K, and Allen and Dynes's 0.77 K.", "The anisotropic equations, which let the gap vary over the Fermi surface as it can in a clean crystal, and follow the density of states away from the Fermi level, give 0.83 K. At a quarter of that temperature, the middle 90% of the states at the Fermi level have gaps of 0.075 to 0.157 meV, a spread of 69% of their mean. With a transition under 1 K, that spread is unsure, and isn't among the values.", "The coupling makes the electrons 1 + λ = 1.49 times as heavy, and with that their heat capacity over the temperature is γ = 13.25 mJ/(mol K²) per formula unit. The bands alone give a plasma energy of E = 3.3 eV and a Fermi speed of v = 0.35 × 10⁶ m/s, in the mean over directions. Without defects, the London penetration depth is then ħc√(1 + λ)/E = 73 nm. Mitrović's fit gives a superconducting gap of Δ = 0.0989 meV for the isotropic transition, and so a coherence length of ħv/(πΔ(1 + λ)) = 501 nm.", "With an eighth of the points on the mesh for the Fermi surface, λ comes out within 1%, and the transition within 0.1 K. The full mesh's density of states is within 3% of the converged one. These numbers are from the run at 11, 33 and 89 Å. At q = (0.5, 0, 0) and q = (0.5, 0, 0.5) in the reciprocal axes of the cell that is given, where a distortion would double the primitive cell, the phonons are merely interpolated, so an instability there could be missed. The usual correction of the interpolated phonons, from a finer mesh of k-points, couldn't be had, so they are interpolated plainly, which can put λ a fifth or more off.", "The Fermi level lies on a narrow peak, where the density of states is 26% above its mean over about 0.2 eV either way. The smeared phonons don't feel that peak, and scattering would wash it out, so λ may be too high. Spin fluctuations are left out, and if they are strong here they would lower the transition, or remove it."], "on_the_method": {"known_error": "In our tests on 11 heavy superconductors it gave 0.4 to 3.4 times the measured transition temperatures, and typically 0.8 times. Those runs had passed the checks that this one failed."}}, "run_times": {"this_property": ["PBEsol single point, 2 runs (10 atoms): 8 s (54 k-points) and 29 s (400 k-points) on 4 vCPUs (Intel Xeon).", "PBEsol relaxation (10 atoms, 160 k-points, 5 steps): 18 s on 4 vCPUs (Intel Xeon 6975P-C).", "PBEsol+SOC DFPT electron–phonon coupling with its ground state, Boltzmann resistivity and Eliashberg equations (10 atoms, 162 k-points, 6-point q-mesh, 3,072-point fine k- and q-mesh): 2.8 h on 60 vCPUs (Intel Xeon).", "PBEsol+SOC DFPT electron–phonon coupling with its ground state, Boltzmann resistivity and Eliashberg equations, completed despite an imaginary phonon (10 atoms, 64 k-points, 8-point q-mesh, 4,096-point fine k- and q-mesh): 3.7 h on 60 vCPUs (Intel Xeon).", "Together these used 391 vCPU-hours."]}}